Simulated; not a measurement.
{"formula": "La2MnIr3As4", "space_group": "P-4m2", "property": "orbital make-up of the electronic states", "method": {"name": "r²SCAN, with Löwdin's projections of the states", "program": "our DFT code", "known_error": "In our tests on 61 crystals, our DFT code and VASP agreed within 0.05 eV on a centre and 1 point on a share nine times in ten, but another choice of orbitals often changes a share by 10 to 60% of itself, and typically moves a centre by 0.1 eV, or by 0.3 for an early metal's d and 0.7 for a metal's p."}, "notes": ["Our DFT code projects the states on free atoms' orbitals, made orthogonal by Löwdin's method, and our own script averages over energy, so counts and shares are approximate.", "A shell's centre is the mean energy of the middle 80% of its filled states, over all its element's atoms, and its marks are the means around their 10% and 90% points. Its count includes its share of the bonds, so a formally empty shell has one too.", "Energies are from the Fermi level, and states are counted down to −12 eV, or −17 for La 5d, As 4s and As 4p. A shell may have gaps between its marks, so its centre is a mean and needn't be a level. Weight in a distant band can pull a mark far out, and the centre too.", "Densities of states are of both spins, and are converged to about 5%, except beside narrow peaks and in dips. Those at the Fermi level are averaged over about 0.1 eV, so beside a steep edge they take in its tail.", "The rest of the states lies in shells that aren't named, such as most elements' outer s, or in no orbital, as between the atoms. Most metals' empty p shells aren't projected on, so their neighbours' counts and shares take in part of that weight.", "The d shell of La is wide enough to take in part of the neighbours' states, so its weight in the filled states and at the Fermi level can be too high.", "The f shell of La is empty in the free atom, so its count is mixed in from other states, and its weight in the filled states and at the Fermi level depends much on the projection.", "These states are calculated without spin–orbit coupling, which would split Ir 5d.", "The remaining notes are on the crystal's structure and ground state.", "r²SCAN can give a metal moments that are too large, or that the real one lacks, and can choose the wrong order."], "values": {"filled_shells": {"La 5d": {"electrons_per_atom": 2.2, "centre_eV": -2.93, "lower_mark_eV": null, "upper_mark_eV": -0.6}, "La 4f": {"electrons_per_atom": 0.2, "centre_eV": -1.85, "lower_mark_eV": -5.2, "upper_mark_eV": -0.3}, "Mn 3d": {"electrons_per_atom": 5.5, "centre_eV": -3.26, "lower_mark_eV": -4.9, "upper_mark_eV": -1.2}, "Ir 5d": {"electrons_per_atom": 8.0, "centre_eV": -3.07, "lower_mark_eV": -5.6, "upper_mark_eV": -1.1}, "As 4s": {"electrons_per_atom": 1.5, "centre_eV": -12.04, "lower_mark_eV": -13.2, "upper_mark_eV": -7.0}, "As 4p": {"electrons_per_atom": 3.5, "centre_eV": -4.46, "lower_mark_eV": -6.7, "upper_mark_eV": -1.2}}, "states_at_the_fermi_level_per_eV_per_atom": 0.39, "mean_states_per_eV_per_atom_in_ranges_from_the_fermi_level": {"−1.5 to 0 eV": 0.58, "−0.3 to 0 eV": 0.4, "0 to 0.3 eV": 0.38, "0 to 1.5 eV": 0.43}, "shares_at_the_fermi_level_percent": {"Ir 5d": 34, "As 4p": 23, "La 5d": 16, "Mn 3d": 11, "La 4f": 4, "As 4s": 4, "the rest": 8}, "states_at_the_fermi_level_per_eV_per_atom_of_its_element": {"La 5d": 0.31, "La 4f": 0.085, "Mn 3d": 0.42, "Ir 5d": 0.44, "As 4s": 0.035, "As 4p": 0.22}}, "structure": {"cell": {"a": 4.348, "c": 10.078}, "sites": [["La", "2g", 0, 0.5, 0.2582], ["Mn", "1a", 0, 0, 0], ["Ir", "1b", 0.5, 0.5, 0], ["Ir", "2g", 0, 0.5, 0.6134], ["As", "1c", 0.5, 0.5, 0.5], ["As", "1d", 0, 0, 0.5], ["As", "2g", 0, 0.5, 0.8618]], "relaxed_in": "r²SCAN", "starting_structure": "a calculated one from the Alexandria database"}, "ground_state": {"method": "r²SCAN", "program": "our DFT code", "energy_above_hull_meV_per_atom": 85, "magnetic_order": "antiferromagnetic"}, "notes_on_the_results": {"notes": ["Part of La 5d lies far down, among the s bands, which pull its lower mark down to −9.1 eV, so that isn't given as a value.", "Within 1.5 eV of the Fermi level the density of states, per eV and atom and averaged over about 0.1 eV, is highest (0.71) at −0.85 eV. Within 1.5 eV of the Fermi level it is lowest (0.29) at +0.75 eV."]}, "run_times": {"this_property": ["Our DFT code, r²SCAN single point with density of states (20 atoms, 200 k-points, 1,215-point k-mesh for the density of states, spin-polarised): 4.0 min on 16 vCPUs (AMD EPYC)."]}}